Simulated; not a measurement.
{"material": "amorphous SiO₂/largely crystalline HfO₂ with an oxide layer of 50% Al and 50% Lu", "family": "dipole layers between amorphous silica and largely crystalline hafnia", "design": {"dopant": "Al", "codopant": "Lu", "share": 50}, "added_cations_1e14_per_cm2": {"Al": 3.63, "Lu": 3.63}, "method": "Learned potentials made this structure. NEP89 quenched the two films, and PET-MAD relaxed them, and then, with every mass set to 25 u, melted the middle of the stack at 5000 K, held it at 3200 K for 4.5 ps, cooled it to 1400 K in 9 ps and then to 100 K, and relaxed it. r²SCAN at 500 eV (PAW, Γ point, dipole correction) then relaxed it for up to 12 steps, towards 0.12 eV/Å. Atoms tagged 0 stayed where the potentials put them, and those tagged 2 moved as one body. The undoped stacks' and crystalline oxides' values were calculated beforehand in the DFT code, with the same PAW files. A threshold shift is the vacuum step of a blank, which is the same stack with a layer of HfO₂, less this stack's.", "check_against_measurements": "This method missed its check: for six elements, differences between mean shifts were 0.32 V off, where 0.25 was allowed and predicting no change gives 0.44. That supports a large change's direction, and not its size. The other quantities are unchecked. Measured with Al alone, in other stacks: +40 mV for each 10¹⁴/cm² (Suarez-Segovia et al., IEEE Electron Device Letters), and +0.12 V for 0.56 nm of its oxide (Zheng et al., IEEE Transactions on Electron Devices, 2022). No measured shift was compared for Lu.", "limits": "There is no silicon channel, gate metal or fixed charge, and the layer was put at the interface by hand. The potentials have no explicit long-range electrostatics. PET-MAD's energies favour large dipoles more than r²SCAN's do, so it probably exaggerates differences between layers. The slab's free faces can set its gap. The melt's height is fixed by an assumed volume for each oxide, which the added thickness mostly repeats.", "note": "This is one small glass. Its step scatters from glass to glass by 0.6 to 1.2 V, depending on the layer, so only the mean of many is a prediction. A state's shares are as the DFT code divides it among the atoms, and another division would give other shares.", "zero_of_the_shifts": "The blank only adds HfO₂ to HfO₂, which should shift nothing, yet its vacuum step lies 0.26 ± 0.05 V from that of the stack with no layer, for an unknown cause. So the zero of these shifts is unsure by about that much, and those from the blank were mostly more negative than the measured ones. This layer's mean shift is negative from the blank and positive from the stack with no layer, so the calculation doesn't show which way it moves a threshold.", "threshold_shift_of_all_cells_V": {"mean": -0.135, "standard_error": 0.084, "cells": 128, "mean_from_the_stack_with_no_layer": 0.13}, "r2SCAN": {"vacuum_step_hafnia_less_silica_eV": -0.335, "slab_gap_eV": 3.821, "highest_filled_state_shares": {"O": 0.96, "Si": 0.0, "Hf": 0.04, "Al": 0.0, "Lu": 0.0}, "lowest_empty_state_shares": {"O": 0.59, "Si": 0.06, "Hf": 0.21, "Al": 0.03, "Lu": 0.11}, "threshold_shift_V": -0.581, "largest_force_left_eV_per_angstrom": 0.096, "dopants": {"Al": {"effective_coordination_number": 4.15, "oxygen_bond_angstrom": 1.79, "share_of_its_oxygens_on_Si": 0.27, "share_of_its_oxygens_on_Hf": 0.6}, "Lu": {"effective_coordination_number": 5.23, "oxygen_bond_angstrom": 2.215, "share_of_its_oxygens_on_Si": 0.29, "share_of_its_oxygens_on_Hf": 0.65}}, "Si_O_Si_bridges": 42, "oxygens_on_one_Si": 12, "O_O_bonds": 0}, "structure_from_the_learned_potentials": {"cell_angstrom": [10.5, 10.5, 29.0], "elements": "O O O O O O O O O O Si O O Si O Si O Si Si Si O O Si O Si Si O O O O O O O O O Si Si Si Si O O O O Si Si Si Si O O O O O O Si O Si Si Si O Si Si O O O Si O O O O O O O O O Hf O O Hf O O O O Hf Hf O Hf Hf O O O O O O O Hf Hf Hf O O O Hf O O O O Hf O O O O O Hf Hf O O O O Hf O O O Hf Hf O O Hf Hf O O O Hf O Hf O O Hf Hf O Hf O Hf O O O Al O O Lu Al O O Lu Lu Al Al O O O O O Lu O O O", "tags": "11111101011001100110110011000111111010000000110010101101010001010100000021221212222211112112111112211221111222121222221121212211222221111121221111111111111111111111", "positions_angstrom": [[1.943, 5.563, 11.96], [2.886, 8.024, 15.398], [9.756, 9.659, 10.934], [1.428, 0.524, 10.014], [9.996, 5.151, 11.038], [10.447, 2.057, 11.206], [4.453, 9.65, 6.836], [8.532, 8.608, 13.115], [8.537, 1.467, 6.387], [8.573, 7.238, 10.714], [3.158, 4.616, 11.417], [7.376, 3.233, 5.074], [0.946, 4.693, 7.076], [4.949, 3.754, 16.428], [5.86, 0.145, 10.673], [6.876, 3.673, 8.997], [5.668, 2.308, 6.599], [6.494, 0.316, 12.152], [1.384, 2.161, 10.391], [7.638, 4.477, 6.115], [4.254, 4.528, 12.56], [6.974, 2.131, 9.493], [7.037, 1.801, 5.859], [3.736, 7.984, 8.895], [9.692, 1.14, 12.367], [0.004, 10.279, 9.594], [4.227, 7.091, 6.488], [0.634, 2.072, 6.667], [2.06, 8.692, 6.969], [0.192, 7.444, 12.315], [6.859, 4.32, 13.56], [3.747, 5.491, 10.124], [6.581, 8.916, 15.622], [9.223, 2.484, 13.317], [10.418, 4.987, 13.549], [10.15, 5.696, 7.1], [0.392, 5.787, 12.215], [1.544, 3.213, 7.405], [5.978, 0.838, 9.246], [6.539, 0.26, 5.482], [0.088, 8.867, 8.801], [5.784, 6.479, 8.464], [7.687, 3.846, 7.613], [4.573, 2.698, 7.725], [4.961, 8.167, 12.479], [4.626, 6.81, 9.644], [0.469, 8.68, 7.219], [9.09, 5.178, 5.974], [5.238, 7.471, 11.007], [5.279, 3.87, 8.64], [6.067, 9.377, 12.796], [10.352, 9.984, 6.444], [2.495, 3.082, 11.205], [9.312, 8.271, 11.768], [9.738, 0.863, 8.574], [10.202, 3.512, 14.165], [5.798, 6.813, 6.857], [8.848, 5.747, 10.06], [4.536, 1.378, 8.681], [9.944, 0.983, 6.974], [3.575, 8.362, 7.306], [3.545, 3.014, 16.18], [6.461, 5.6, 6.028], [7.544, 4.75, 10.037], [6.073, 9.755, 6.699], [5.913, 1.523, 13.057], [9.519, 5.755, 8.593], [6.605, 8.215, 6.547], [3.15, 3.108, 7.064], [6.627, 10.364, 8.114], [1.504, 2.949, 8.993], [10.481, 7.232, 6.702], [4.661, 1.347, 22.109], [8.74, 6.566, 17.062], [1.159, 8.068, 23.498], [1.156, 9.322, 21.915], [0.38, 2.042, 17.238], [6.407, 5.483, 22.398], [4.11, 7.912, 19.608], [1.161, 6.596, 22.11], [6.407, 4.108, 23.868], [8.155, 9.324, 21.915], [9.908, 5.485, 22.398], [4.66, 2.816, 23.5], [0.951, 4.802, 17.954], [1.246, 4.201, 19.8], [7.183, 2.539, 14.177], [6.686, 2.659, 20.029], [8.158, 6.599, 22.108], [1.566, 8.32, 17.518], [10.331, 2.616, 19.739], [1.162, 4.07, 21.918], [8.332, 4.382, 18.244], [6.397, 10.182, 20.237], [10.052, 8.176, 17.269], [1.13, 0.972, 19.233], [2.001, 1.843, 16.089], [2.91, 1.669, 23.926], [2.908, 4.11, 23.876], [3.53, 6.254, 17.318], [8.53, 3.422, 20.014], [9.904, 1.67, 23.925], [2.91, 6.92, 23.926], [8.728, 8.038, 19.076], [6.094, 2.62, 15.958], [4.482, 6.127, 19.096], [9.931, 0.253, 20.367], [6.408, 9.36, 23.874], [8.159, 1.352, 22.1], [4.658, 6.598, 22.107], [2.495, 2.62, 19.514], [9.906, 0.234, 22.399], [4.772, 2.748, 19.636], [6.407, 6.917, 23.925], [9.908, 6.92, 23.924], [4.664, 9.323, 21.913], [4.656, 4.071, 21.917], [2.908, 0.234, 22.398], [4.902, 1.159, 18.547], [7.784, 0.64, 15.044], [1.157, 1.346, 22.115], [4.487, 9.798, 19.586], [4.66, 8.068, 23.498], [6.104, 6.802, 17.854], [2.909, 9.361, 23.867], [8.158, 2.818, 23.494], [8.33, 9.902, 19.632], [6.334, 5.595, 20.181], [8.158, 4.076, 21.912], [6.413, 1.667, 23.923], [8.158, 8.068, 23.499], [9.907, 4.111, 23.87], [6.411, 0.231, 22.398], [2.799, 0.114, 20.259], [7.705, 0.395, 17.934], [9.847, 4.925, 16.874], [7.691, 6.299, 18.846], [2.304, 0.449, 17.652], [1.158, 2.82, 23.502], [3.475, 8.769, 12.6], [2.909, 5.482, 22.403], [9.903, 9.361, 23.87], [9.777, 5.159, 20.276], [9.182, 3.644, 15.447], [2.742, 9.487, 16.697], [0.189, 0.179, 13.174], [5.004, 4.037, 18.073], [9.318, 0.751, 16.616], [7.98, 9.323, 14.634], [9.465, 9.212, 15.7], [5.119, 5.08, 15.474], [1.778, 9.196, 13.655], [5.087, 7.429, 15.998], [5.383, 5.219, 13.662], [2.114, 6.894, 16.58], [4.452, 9.357, 17.285], [1.059, 2.801, 14.576], [5.28, 7.013, 13.637], [10.172, 10.036, 18.124], [8.109, 0.68, 12.111], [6.014, 0.335, 16.685], [0.492, 6.491, 16.067], [2.974, 5.257, 20.194], [2.352, 0.045, 15.208]]}, "structure_after_r2SCAN": {"cell_angstrom": [10.5, 10.5, 29.0], "elements": "O O O O O O O O O O Si O O Si O Si O Si Si Si O O Si O Si Si O O O O O O O O O Si Si Si Si O O O O Si Si Si Si O O O O O O Si O Si Si Si O Si Si O O O Si O O O O O O O O O Hf O O Hf O O O O Hf Hf O Hf Hf O O O O O O O Hf Hf Hf O O O Hf O O O O Hf O O O O O Hf Hf O O O O Hf O O O Hf Hf O O Hf Hf O O O Hf O Hf O O Hf Hf O Hf O Hf O O O Al O O Lu Al O O Lu Lu Al Al O O O O O Lu O O O", "tags": "11111101011001100110110011000111111010000000110010101101010001010100000021221212222211112112111112211221111222121222221121212211222221111121221111111111111111111111", "positions_angstrom": [[1.911, 5.529, 11.961], [2.867, 8.144, 15.262], [9.798, 9.656, 10.918], [1.464, 0.518, 9.992], [9.968, 5.143, 11.042], [10.458, 2.058, 11.139], [4.453, 9.65, 6.836], [8.482, 8.626, 13.036], [8.537, 1.467, 6.387], [8.565, 7.252, 10.663], [3.16, 4.627, 11.416], [7.376, 3.233, 5.074], [0.946, 4.693, 7.076], [4.9, 3.914, 16.309], [5.822, 0.126, 10.647], [6.876, 3.673, 8.997], [5.668, 2.308, 6.599], [6.492, 0.4, 12.093], [1.416, 2.155, 10.382], [7.638, 4.477, 6.115], [4.263, 4.58, 12.553], [6.975, 2.129, 9.488], [7.037, 1.801, 5.859], [3.736, 7.984, 8.895], [9.655, 1.165, 12.288], [0.027, 10.286, 9.585], [4.227, 7.091, 6.488], [0.634, 2.072, 6.667], [2.06, 8.692, 6.969], [0.164, 7.44, 12.274], [6.902, 4.506, 13.476], [3.749, 5.527, 10.136], [6.594, 9.052, 15.558], [9.146, 2.549, 13.143], [10.354, 5.022, 13.557], [10.15, 5.696, 7.1], [0.367, 5.792, 12.21], [1.544, 3.213, 7.405], [5.978, 0.838, 9.246], [6.539, 0.26, 5.482], [0.088, 8.867, 8.801], [5.784, 6.479, 8.464], [7.687, 3.846, 7.613], [4.573, 2.698, 7.725], [4.971, 8.274, 12.412], [4.638, 6.831, 9.646], [0.469, 8.68, 7.219], [9.09, 5.178, 5.974], [5.288, 7.532, 10.97], [5.279, 3.87, 8.64], [6.038, 9.5, 12.806], [10.352, 9.984, 6.444], [2.533, 3.076, 11.188], [9.299, 8.279, 11.724], [9.738, 0.863, 8.574], [10.135, 3.494, 14.049], [5.798, 6.813, 6.857], [8.838, 5.749, 10.055], [4.536, 1.378, 8.681], [9.944, 0.983, 6.974], [3.575, 8.362, 7.306], [3.479, 3.233, 16.009], [6.461, 5.6, 6.028], [7.534, 4.755, 10.029], [6.073, 9.755, 6.699], [5.944, 1.697, 12.877], [9.519, 5.755, 8.593], [6.605, 8.215, 6.547], [3.15, 3.108, 7.064], [6.627, 10.364, 8.114], [1.504, 2.949, 8.993], [10.481, 7.232, 6.702], [4.63, 1.534, 21.869], [8.711, 6.765, 16.821], [1.128, 8.255, 23.259], [1.125, 9.509, 21.676], [0.432, 2.22, 17.072], [6.377, 5.67, 22.158], [4.034, 8.08, 19.402], [1.13, 6.783, 21.871], [6.376, 4.296, 23.629], [8.124, 9.511, 21.676], [9.877, 5.672, 22.159], [4.63, 3.003, 23.26], [0.855, 5.092, 17.73], [1.185, 4.413, 19.564], [7.147, 2.708, 14.082], [6.641, 2.826, 19.832], [8.127, 6.786, 21.869], [1.545, 8.465, 17.362], [10.272, 2.821, 19.516], [1.131, 4.257, 21.679], [8.324, 4.573, 17.982], [6.372, 10.329, 19.991], [10.038, 8.368, 17.078], [1.089, 1.174, 19.032], [2.033, 1.952, 15.927], [2.879, 1.856, 23.686], [2.877, 4.296, 23.637], [3.502, 6.401, 17.18], [8.472, 3.616, 19.766], [9.873, 1.857, 23.686], [2.879, 7.107, 23.687], [8.702, 8.242, 18.84], [6.013, 2.755, 15.821], [4.472, 6.298, 18.947], [9.903, 0.451, 20.136], [6.377, 9.547, 23.634], [8.128, 1.539, 21.86], [4.628, 6.785, 21.867], [2.429, 2.831, 19.274], [9.875, 0.421, 22.16], [4.718, 2.883, 19.482], [6.376, 7.104, 23.686], [9.877, 7.107, 23.685], [4.634, 9.51, 21.674], [4.625, 4.258, 21.678], [2.877, 0.421, 22.159], [4.859, 1.325, 18.351], [7.722, 0.775, 14.856], [1.127, 1.534, 21.876], [4.45, 9.955, 19.392], [4.629, 8.255, 23.258], [6.083, 6.973, 17.696], [2.878, 9.548, 23.628], [8.127, 3.005, 23.255], [8.308, 10.1, 19.405], [6.352, 5.764, 19.971], [8.128, 4.263, 21.673], [6.382, 1.854, 23.683], [8.127, 8.255, 23.26], [9.876, 4.298, 23.63], [6.38, 0.418, 22.158], [2.785, 0.334, 20.044], [7.718, 0.668, 17.742], [9.807, 5.136, 16.577], [7.706, 6.479, 18.629], [2.295, 0.581, 17.472], [1.128, 3.006, 23.263], [3.476, 8.854, 12.468], [2.878, 5.668, 22.163], [9.872, 9.548, 23.631], [9.712, 5.373, 20.033], [9.121, 3.583, 15.343], [2.737, 9.614, 16.55], [0.135, 0.245, 13.145], [4.968, 4.189, 17.934], [9.32, 0.971, 16.394], [7.943, 9.443, 14.515], [9.453, 9.402, 15.516], [5.134, 5.234, 15.379], [1.79, 9.253, 13.584], [5.063, 7.582, 15.882], [5.4, 5.355, 13.593], [2.068, 7.012, 16.451], [4.44, 9.5, 17.124], [1.0, 2.78, 14.39], [5.271, 7.136, 13.57], [10.163, 10.237, 17.894], [8.11, 0.662, 11.96], [5.999, 0.499, 16.548], [0.463, 6.71, 15.807], [2.915, 5.443, 19.976], [2.424, 0.165, 15.035]]}, "run_times": ["melt and quench of 2 cells with the learned potential PET-MAD, 64 runs (164 atoms): 1,995 to 9,779 s each on 4 vCPUs (AMD EPYC, Intel Xeon).", "r²SCAN relaxation, 128 runs (164 atoms): 112 to 1,323 s each on 16 vCPUs (AMD EPYC, Intel Xeon).", "HSE06 single point, 4 runs (164 atoms): 465 to 847 s each on 16 vCPUs (AMD EPYC, Intel Xeon)."]}